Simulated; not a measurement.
{"formula": "Cu2ZnGeTe4", "space_group": "I-42m", "property": "phonon spectrum", "method": {"name": "harmonic phonons by finite displacements in r²SCAN+rVV10", "program": "The DFT code for the forces and phonopy 4.13 for the interpolation, with our own scripts for the force constants and sums", "known_error": "In our tests on crystals that r²SCAN makes metals without moments, the entropy at 298 K was typically 2% from the measured one and at worst 13% too low (13 crystals), the highest optical frequency at Γ, without any longitudinal shift, typically 4% and at worst 14% (14), and the zone's boundary wasn't tested."}, "notes": ["The force constants are from frozen waves at 4 distinct wavevectors, on a superlattice that is at least 11 Å across.", "The electrons are smeared by 0.15 eV, which weakens any anomaly that comes from the Fermi surface.", "The sums over the modes are given whether or not the crystal survives to each temperature, and leave out anharmonicity, thermal expansion and the electrons' part.", "The k-points can move a metal's low modes far: in our tests a denser mesh raised one by half in one metal, and made a large imaginary one real in another.", "An instability that the Fermi surface causes between the calculated wavevectors could be missed, as could a weak one to a uniform strain.", "The Debye temperature is that of a Debye spectrum with the same mean frequency, and can lie far from the usual one, which rests on the sound waves.", "The dispersion's lines are in the reciprocal axes of the conventional cell, and run from Γ up to the wave that doubles the primitive cell. A point with * is interpolated, which is least sure for the lowest branches, and can make a real mode imaginary.", "Wavevectors q are in the reciprocal axes of the conventional cell.", "The values leave out spin–orbit coupling.", "The remaining notes are on the crystal's structure and ground state.", "r²SCAN+rVV10 puts Cu's and Ag's filled d levels too high, so such a compound's gap is typically 0.6 to 1.1 eV too narrow, and can close."], "caution": "Some of these results are doubtful; see the notes after them.", "values": {"has_imaginary_modes": false, "highest_frequency_cm-1": 233, "optical_frequencies_at_gamma_cm-1": [53, 53, 70, 79, 79, 79, 129, 142, 147, 154, 154, 154, 175, 175, 184, 184, 185, 186, 208, 208, 227], "frequencies_at_zone_boundary_cm-1": {"q = (1/2, 1/2, 0)": [38, 42, 43, 45, 46, 53, 71, 76, 114, 117, 134, 138, 162, 163, 166, 170, 176, 179, 184, 185, 190, 211, 216, 226], "q = (0, 0, 1)": [43, 43, 51, 51, 54, 59, 64, 64, 92, 97, 144, 157, 160, 160, 168, 173, 173, 180, 181, 184, 184, 216, 216, 233], "q = (1/2, 0, 1/2)": [49, 49, 59, 59, 63, 68, 80, 80, 96, 103, 125, 132, 155, 157, 172, 174, 178, 180, 182, 186, 187, 214, 214, 218]}, "dispersion_cm-1": {"(ζ, 0, 0)": {"ζ = 0": [0, 0, 0, 53, 53, 70, 79, 79, 79, 129, 142, 147, 153, 153, 154, 175, 175, 184, 184, 185, 186, 208, 208, 227], "ζ = 1/4*": [28, 34, 49, 58, 61, 64, 71, 79, 83, 124, 133, 140, 153, 157, 162, 175, 176, 181, 184, 185, 187, 210, 212, 221], "ζ = 1/2*": [48, 51, 55, 55, 71, 74, 76, 77, 93, 114, 116, 135, 153, 159, 171, 176, 176, 181, 183, 184, 187, 213, 216, 217], "ζ = 3/4*": [47, 51, 56, 57, 58, 64, 68, 69, 98, 102, 129, 143, 158, 162, 171, 174, 177, 180, 182, 183, 185, 214, 217, 226], "ζ = 1": [43, 43, 51, 51, 54, 59, 64, 64, 92, 97, 144, 157, 160, 160, 168, 173, 173, 180, 181, 184, 184, 216, 216, 233]}, "(ζ, ζ, 0)": {"ζ = 0": [0, 0, 0, 53, 53, 70, 79, 79, 79, 129, 142, 147, 153, 153, 154, 175, 175, 184, 184, 185, 186, 208, 208, 227], "ζ = 1/8*": [18, 22, 38, 54, 60, 66, 73, 78, 82, 127, 137, 143, 154, 157, 157, 174, 176, 183, 184, 184, 187, 210, 210, 224], "ζ = 1/4*": [32, 43, 55, 57, 58, 70, 70, 74, 80, 128, 133, 137, 154, 161, 162, 174, 177, 181, 184, 184, 187, 212, 212, 221], "ζ = 3/8*": [41, 47, 49, 51, 53, 56, 62, 80, 98, 126, 133, 136, 158, 163, 165, 173, 175, 181, 184, 186, 187, 211, 215, 224], "ζ = 1/2": [38, 42, 43, 45, 46, 53, 71, 76, 114, 117, 134, 138, 162, 163, 166, 170, 176, 179, 184, 185, 190, 211, 216, 226]}, "(0, 0, ζ)": {"ζ = 0": [0, 0, 0, 53, 53, 70, 79, 79, 79, 129, 142, 147, 153, 153, 154, 175, 175, 184, 184, 185, 186, 208, 208, 227], "ζ = 1/4*": [15, 15, 26, 53, 53, 67, 76, 77, 77, 131, 140, 144, 155, 155, 159, 174, 174, 184, 184, 185, 185, 209, 209, 228], "ζ = 1/2*": [29, 29, 50, 53, 53, 62, 69, 72, 72, 128, 137, 150, 157, 157, 164, 174, 174, 183, 184, 184, 184, 212, 212, 230], "ζ = 3/4*": [39, 39, 52, 52, 57, 62, 66, 66, 74, 113, 142, 155, 159, 159, 167, 173, 173, 181, 182, 184, 184, 214, 214, 232], "ζ = 1": [43, 43, 51, 51, 54, 59, 64, 64, 92, 97, 144, 157, 160, 160, 168, 173, 173, 180, 181, 184, 184, 216, 216, 233]}}, "density_of_states": {"bin_width_cm-1": 20, "percent_of_modes": [0, 3, 17, 14, 2, 4, 9, 6, 17, 15, 9, 3]}, "mean_frequency_cm-1": 132, "mean_frequency_by_element_cm-1": {"Cu": 135, "Zn": 134, "Ge": 175, "Te": 118}, "debye_temperature_of_the_mean_frequency_K": 252, "widest_gap_cm-1": 18, "branch_groups": [{"branches": 21, "range_cm-1": [0, 190], "kinetic_energy_percent": {"Te": 53, "Cu": 28, "Zn": 14}}, {"branches": 3, "range_cm-1": [208, 233], "kinetic_energy_percent": {"Ge": 70, "Te": 28}}], "zero_point_energy_meV_per_atom": 24.5, "vibrational_free_energy_meV_per_atom": {"50 K": 23, "100 K": 17, "200 K": -8, "298 K": -44, "600 K": -199, "1000 K": -465}, "vibrational_entropy_J_per_K_mol_atoms": {"50 K": 6.4, "100 K": 16.3, "200 K": 30.8, "298 K": 40.2, "600 K": 57.3, "1000 K": 69.9}, "isochoric_heat_capacity_J_per_K_mol_atoms": {"50 K": 10.2, "100 K": 18.2, "200 K": 22.9, "298 K": 24.0, "600 K": 24.7, "1000 K": 24.9}, "isochoric_specific_heat_at_298_K_J_per_g_K": 0.247, "mean_on_site_force_constant_N_per_m": {"Cu": 79, "Zn": 80, "Ge": 150, "Te": 130}, "rms_displacement_along_one_axis_at_298_K_Å": {"Cu": 0.126, "Zn": 0.122, "Ge": 0.1, "Te": 0.103}, "rms_displacement_along_one_axis_at_0_K_Å": {"Cu": 0.051, "Zn": 0.05, "Ge": 0.043, "Te": 0.039}, "rms_displacement_by_axis_at_298_K_Å": {"Cu": {"c": 0.129, "perpendicular to c": 0.124}, "Zn": {"c": 0.123, "perpendicular to c": 0.121}, "Ge": {"c": 0.099, "perpendicular to c": 0.101}, "Te": {"c": 0.103, "perpendicular to c": 0.103}}}, "structure": {"cell": {"a": 5.994, "c": 11.917}, "sites": [["Cu", "4d", 0, 0.5, 0.25], ["Zn", "2a", 0, 0, 0], ["Ge", "2b", 0, 0, 0.5], ["Te", "8i", 0.2487, 0.2487, 0.3674]], "relaxed_in": "r²SCAN+rVV10", "starting_structure": "a calculated one from the Materials Project"}, "ground_state": {"method": "r²SCAN+rVV10", "program": "dft", "energy_above_hull_meV_per_atom": 14, "magnetic_order": "none"}, "notes_on_the_results": {"notes": ["The zone's boundary is listed only where a wave doubles the cell. The softest mode there has 62% of its kinetic energy on Te and 38% on Cu, and moves the atoms mostly perpendicular to c. Cu moves furthest.", "It's calculated as a metal, without LO–TO splitting, so if the real crystal has a gap, the top of each band of modes may be too low."]}, "run_times": {"this_property": ["r²SCAN+rVV10 single point (8 atoms, 576 k-points): 35 s on 4 vCPUs (AMD EPYC).", "r²SCAN+rVV10 single point, 34 runs: from 23 s (8 atoms, 576 k-points) to 3.1 min (16 atoms, 288 k-points) on 16 vCPUs, summing to 33 min.", "phonopy, phonon spectrum and thermal properties from given force constants (8 atoms): 2 s on 4 vCPUs (Intel Xeon).", "phonopy, phonon density of states from given force constants (8 atoms): 1 s on 4 vCPUs (AMD EPYC).", "phonopy, phonon dispersion from given force constants (8 atoms): 1 s on 4 vCPUs (AMD EPYC).", "Together these used 8.9 vCPU-hours."]}}